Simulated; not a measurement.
{"formula": "BeZnSn2As4", "space_group": "I-42m", "property": "surface energy and band edges", "of": {"face": "(1 1 4)", "terminations": ["half a plane of As, with As at 0.76 Å beneath it as cut", "half a plane of As, with 2 Sn at 0.17 Å beneath it as cut"]}, "method": {"name": "r²SCAN on a slab", "program": "dft"}, "notes": ["The cut leaves half of one plane on each side, and a face that ends in a whole plane can have very different values.", "The cut breaks 4.9 Sn–As (2.62 Å), 2.5 Be–As (2.28 Å) and 2.5 Zn–As (2.47 Å) bonds per nm², for the two new faces together.", "The slab's two sides differ, so its energy and stress are their means, and any pair of numbers is in the order of the terminations.", "The slab is bare and stoichiometric. A learned potential (PET-OMat) chose its cut.", "The values leave out spin–orbit coupling.", "The remaining notes are on the crystal's structure and ground state.", "With spin–orbit coupling a gap in r²SCAN is usually too narrow, so it needn't be nearer the real one than the gap without."], "caution": "Some of these results are doubtful; see the notes after them.", "values": {"mean_surface_energy_J_per_m2": null, "ionisation_energy_eV": null, "electron_affinity_eV": null}, "structure": {"cell": {"a": 5.781, "c": 11.359}, "sites": [["Be", "2a", 0, 0, 0], ["Zn", "2b", 0, 0, 0.5], ["Sn", "4d", 0, 0.5, 0.25], ["As", "8i", 0.2364, 0.2364, 0.1066]], "relaxed_in": "r²SCAN", "starting_structure": "a calculated one from the Alexandria database", "slab": {"atoms": 128, "thickness_A": 18.7, "surface_cell": {"a": 8.18, "b": 19.91, "gamma": 90.0}}}, "ground_state": {"method": "r²SCAN", "program": "dft", "energy_above_hull_meV_per_atom": 4, "magnetic_order": "none"}, "notes_on_the_results": {"notes": ["As cut, the slab has an electric field inside, from a polar cut or from charge that passes between its sides, and it wasn't relaxed. Another termination of this face needn't have one. Such a field tilts a slab's levels, and makes its energy depend on its thickness. So its figures are unreliable, and none is given as a value.", "The remaining notes are on the crystal's structure and ground state.", "In r²SCAN, a gap as narrow as this crystal's is often half the real one, or less."], "on_the_method": {"known_error": "None applies, since it gives no value."}}, "run_times": {"this_property": ["The learned potential PET-OMat, first guess at the structure, which DFT may not use (8 atoms): 10 s on 4 vCPUs (Intel Xeon).", "The learned potential PET-OMat, screening and relaxations of candidate slabs, 4 runs (at most 128 atoms): from 54 s (1 face) to 4.4 min (13 faces) on 16 vCPUs, summing to 7.8 min.", "r²SCAN single point, 34 runs: from 14 s (16 atoms, 135 k-points) to 5.8 min (128 atoms, 21 k-points, cell with vacuum) on 16 vCPUs (AMD EPYC), summing to 53 min.", "r²SCAN single point, 10 runs: from 17 s (8 atoms, 175 k-points) to 2.4 min (8 atoms, 1,040 k-points) on 4 vCPUs (AMD EPYC), summing to 7.7 min.", "r²SCAN relaxation in a fixed cell, 12 runs (cell with vacuum): from 32 s (24 atoms, 16 k-points, 6 steps) to 4.9 min (80 atoms, 18 k-points, 7 steps) on 16 vCPUs (AMD EPYC), summing to 22 min.", "r²SCAN single point with band energies, 3 runs (64 atoms, cell with vacuum): from 1.9 min (16 k-points, bands at 16 k-points) to 2.7 min (15 k-points, bands at 17 k-points) on 16 vCPUs (AMD EPYC), summing to 6.9 min.", "r²SCAN single point with band energies, 2 runs (8 atoms, bands at 1 k-point): 7 s (75 k-points) and 9 s (5×5×5 k-mesh) on 4 vCPUs (AMD EPYC).", "HSE06 single point with band energies (8 atoms, 75 k-points, bands at 2 k-points): 17 s on 16 vCPUs (AMD EPYC).", "HSE06 single point, 5 runs (cell with vacuum): from 75 s (24 atoms, 9 k-points) to 5.0 min (48 atoms, 6 k-points) on 16 vCPUs (AMD EPYC), summing to 15 min.", "Together these used 28 vCPU-hours.", "These runs were for 8 cuts of its faces together."]}}